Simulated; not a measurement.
{"formula": "LaPt2Zn", "space_group": "Pmmn", "property": "electric field gradients and quadrupole couplings", "method": {"name": "r²SCAN", "program": "dft", "known_error": "These runs use's own PAW data, which differ from the ground state's."}, "notes": ["The gradients are for atoms at rest. Vzz is the tensor's principal value of largest size. A coupling is the size of eQVzz/h, for the isotope's tabulated quadrupole moment Q (Stone, IAEA, INDC(NDS)-0833, 2021).", "Spin–orbit coupling is left out, which can move the gradients at and beside Pt. In our tests it moved some heavy elements' by next to nothing, and Bi's in Bi₂Se₃ by over half.", "We haven't compared a gradient at Pt with measurement, so the known error doesn't cover it."], "caution": "Some of these results are doubtful; see the notes after them.", "structure": {"origin_choice": 2, "cell": {"a": 4.359, "b": 6.813, "c": 5.588}, "sites": [["La", "2a", 0.25, 0.25, 0.152], ["Pt", "4e", 0.25, 0.0448, 0.6556], ["Zn", "2b", 0.25, 0.75, 0.3506]], "relaxed_in": "r²SCAN", "starting_structure": "a calculated one from the Alexandria database"}, "values": {"sites": {"La": {"Vzz_1e21_V_per_m2": -8.81, "asymmetry": 0.68, "isotope": "139La", "quadrupole_coupling_size_MHz": 43.9, "highest_NQR_line_MHz": 8.94}, "Pt": {"Vzz_1e21_V_per_m2": 21.3, "asymmetry": 0.07, "Vzz_axis": "at 77° to its shortest bond (to Zn)"}, "Zn": {"Vzz_1e21_V_per_m2": 5.93, "asymmetry": 0.39, "isotope": "67Zn", "quadrupole_coupling_size_MHz": 17.5, "highest_NQR_line_MHz": 5.1}}}, "ground_state": {"method": "r²SCAN", "program": "dft", "energy_above_hull_meV_per_atom": 50, "magnetic_order": "none"}, "notes_on_the_results": {"notes": ["Among the atoms of Pt, Vzz lies along 2 different directions.", "By Löwdin's projections in the DFT code, Pt's d orbitals hold 9.18 electrons, and dxy + dx²−y² − (dxz + dyz)/2 − dz² is −0.03, with z along the axis of Vzz. These counts move charge from anions to cations, so they compare only between sites with like neighbours, and to about 0.03 electron. A positive imbalance makes Vzz more positive, but uneven p orbitals, which aren't counted, often outweigh it.", "The gradient at Pt is what is left of large parts that cancel.", "At La and Zn, a coarser mesh of k-points may change the gradient by up to a quarter, or by 0.04 × 10²¹ V/m² where it is small.", "The remaining notes are on the crystal's structure and ground state.", "Another structure of this formula, one from Alexandria in space group R-3m, lies 26 meV per atom below the crystal."]}, "run_times": {"this_property": ["r²SCAN single point with electric field gradients (8 atoms, 2,376 k-points): 2.4 min on 4 vCPUs (Intel Xeon).", "r²SCAN single point with electric field gradients on a coarser k-mesh as a check (8 atoms, 1,120 k-points): 46 s on 4 vCPUs (Intel Xeon).", "r²SCAN single point (8 atoms, 540 k-points): 78 s on 4 vCPUs (Intel Xeon).", "Together these used 18 vCPU-minutes."]}}